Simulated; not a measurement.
{"formula": "CeNi2Al3", "space_group": "P6/mmm", "property": "sound speeds, the Debye temperature, and rough estimates of the thermal conductivity", "method": {"name": "Christoffel's equation for sound, starting from the crystal as relaxed in rVV10", "program": "VASP 6.6.1", "run_in": "rVV10", "by_quantity": ["Debye temperature, longitudinal speed of sound, transverse speed of sound: rVV10, from the elastic constants"], "in_general": "The elastic constants, from strained cells in the ground state's own method, give the speeds and the Debye temperature. Cahill's model gives the conductivity of a glass, and Slack's formula a rough one for the crystal, with no scattering calculated and the anharmonicity guessed from Poisson's ratio. In our test on 51 measured crystals, with r²SCAN's elastic constants, Slack's was typically off by a factor of 2.6, either way. The ground state's own program gives the stresses. Our own scripts fit the elastic constants to them, and apply the published formulas."}, "structure": {"cell": {"a": 5.302, "c": 4.059}, "sites": [["Ce", "1a", 0, 0, 0], ["Ni", "2c", "1/3", "2/3", 0], ["Al", "3g", 0.5, 0, 0.5]], "relaxed_in": "rVV10", "starting_structure": "a calculated one from the Materials Project"}, "values": {"longitudinal_sound_speed_of_a_polycrystal_in_km/s": 6.06, "shear_sound_speed_of_a_polycrystal_in_km/s": 3.53, "Debye_mean_of_the_sound_speeds_in_km/s": 3.91, "highest_sound_speed_in_any_direction_in_km/s": 6.29, "lowest_sound_speed_in_any_direction_in_km/s": 3.4, "acoustic_impedance_of_a_polycrystal_in_MRayl": 34.5, "Debye_temperature_from_the_elastic_constants_in_K": 458, "least_lattice_thermal_conductivity_at_300_K_by_Cahill's_model_in_W/(m_K)": 0.98, "lattice_thermal_conductivity_at_300_K_by_Slack's_formula_in_W/(m_K)": null}, "notes_on_the_results": {"notes": ["Sound, from the elastic constants by VASP's rVV10: in a polycrystal 6.06 km/s lengthwise and 3.53 in shear, from a bulk modulus of 114 GPa, a shear modulus of 71.0 GPa and a density of 5.69 g/cm³. Its acoustic impedance is 34.5 MRayl.", "The three waves' speeds in km/s are 5.83, 3.74 and 3.41 along a; 6.25, 3.74 and 3.74 along c. Over all directions they range from 3.40 to 6.29.", "Debye temperature: 458 K, from a mean speed of 3.91 km/s, which is over the single crystal's directions and weights the slowest waves most.", "Cahill's model gives 0.98 W/(m K) at 300 K for the conductivity that its lattice would have as a glass, which is roughly the least that it could have.", "In rVV10 it is a metal, whose electrons carry and scatter heat, so Slack's estimate is left out."]}, "run_times": {"this_calculation": ["The learned potential PET-OMat, finite-difference Hessian to precondition DFT's relaxation, 4 runs (6 atoms): 1 to 11 s each on 4 vCPUs (Intel Xeon), summing to 23 s.", "VASP, rVV10 relaxation in a fixed cell for the elastic constants, 4 runs (6 atoms, 2,873 k-points): from 7.1 min (1 step) to 41 min (3 steps) on 16 vCPUs, summing to 87 min.", "Together these used 23 vCPU-hours."]}}